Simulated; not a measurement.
{"formula": "PtO2(O2)", "space_group": "C2/m", "property": "band gap", "method": {"name": "HSE06, without phonons or spin–orbit coupling, but for the values that name the coupling", "program": "dft", "known_error": "We have no test on such magnets, and in our tests on 44 magnetic insulators of 3d metals HSE06 missed the measured gap by 0.7 eV on average."}, "notes": ["Whether the gap is direct is judged in the zone of the magnetic cell, which is twice as large as the crystal's primitive cell and folds its bands.", "That is with the moments along c, and is only an estimate, since a magnet's band edges may be other states in the two methods.", "The remaining notes are on the crystal's structure and ground state.", "r²SCAN+rVV10 can choose the wrong magnetic order, or give one to a crystal that really has none."], "caution": "The crystal's structure or ground state is in some doubt; see the notes after the results.", "structure": {"cell": {"a": 5.393, "b": 3.108, "c": 8.549, "beta": 113.76}, "sites": [["Pt", "2a", 0, 0, 0], ["O", "4i", 0.0699, 0, 0.5751], ["O", "4i", 0.4098, 0, 0.12]], "relaxed_in": "r²SCAN+rVV10", "starting_structure": "a calculated one from the Alexandria database"}, "values": {"band_gap_eV": 3.42, "gap_type": "indirect", "least_direct_gap_eV": 3.46, "band_gap_with_spin_orbit_eV": 3.43, "sizes_of_the_largest_moments_within_atomic_spheres_μB": {"O": 0.56}}, "ground_state": {"method": "r²SCAN+rVV10", "program": "dft", "energy_above_hull_meV_per_atom": 56, "band_gap_eV": 2.05, "band_gap_with_spin_orbit_eV": 2.06, "magnetic_order": "antiferromagnetic"}, "notes_on_the_results": {"notes": ["The gap with spin–orbit coupling is HSE06's, plus the 0.01 eV that the coupling adds to the gap in r²SCAN+rVV10 on this structure.", "The remaining notes are on the crystal's structure and ground state.", "In its magnetic order, a distortion strains the crystal by up to 1.1% and shifts atoms by up to 0.06 Å, which is averaged out in the structure that is given."]}, "run_times": {"this_property": ["HSE06 single point with band energies (10 atoms, 56 k-points, bands at 10 k-points, spin-polarised): 96 s on 16 vCPUs (Intel Xeon)."]}}